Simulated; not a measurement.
{"formula": "GaV2O6", "space_group": "Cm", "property": "dielectric response", "method": {"name": "r²SCAN+U (U = 1 eV on V) finite displacements for the vibrations and the Born charges, by forces and Berry phases, and HSE06 perturbation theory for the electronic permittivity, at 0 K, in its magnetic order", "program": "dft", "known_error": "In our tests of this method on magnetic insulators in which HSE06 gave a value, most of them with a U, the electronic permittivity was typically 5% from the measured one (12 crystals, whose mean errors reached 10%), and the static one typically 7% (15, many measured at room temperature, whose mean errors reached 21%)."}, "notes": ["Perturbation theory here doesn't take r²SCAN with spin, so the electronic permittivity is HSE06's, on the same structure.", "The indices and the reflectance, at normal incidence, hold well below the gap and above the vibrations, and the polarisability is by Clausius and Mossotti's relation. A single permittivity is a mean over directions, and the single index and the reflectance follow from the mean electronic permittivity. The principal indices are listed lowest first, and the birefringence is their spread.", "Tensors have x along a and y in the plane of a and b, and a Born tensor is that of the atom at its site's listed position, with a row for each direction of the field. An element's sites are numbered in the structure's order.", "The listed frequencies are harmonic, at Γ and transverse, with each degenerate set given once, and a negative one is imaginary. Stability away from Γ wasn't calculated.", "The remaining notes are on the crystal's structure and ground state.", "r²SCAN+U can choose the wrong magnetic order, or give one to a crystal that really has none.", "A U can give moments to a compound with one d electron that really has none, as it does the metal SrVO₃, and VO₂, whose ions really pair."], "caution": "Some of these results are doubtful; see the notes after them.", "values": {"static_permittivity": null, "electronic_permittivity": 4.26, "ionic_permittivity": null, "refractive_index": 2.06, "principal_refractive_indices": [1.984, 2.101, 2.106], "birefringence": 0.123, "reflectance_below_the_gap": 0.121, "electronic_polarisability_Å3_per_formula_unit": 13.9, "static_permittivity_tensor": null, "electronic_permittivity_tensor": [[3.97, 0, 0.13], [0, 4.41, 0], [0.13, 0, 4.4]], "born_charges_e": [{"site": "Ga", "mean": 4.2, "tensor": [[4.61, 0, -0.86], [0, 3.57, 0], [0.21, 0, 4.41]]}, {"site": "V1", "mean": 4.57, "tensor": [[3.77, 0, 0.8], [0, 5.81, 0], [0.59, 0, 4.14]]}, {"site": "V2", "mean": 3.7, "tensor": [[3.2, 0, 0.27], [0, 4.17, 0], [-0.37, 0, 3.72]]}, {"site": "O1", "mean": -1.74, "tensor": [[-2.85, 0, 1.28], [0, -0.76, 0], [1.33, 0, -1.62]]}, {"site": "O2", "mean": -2.09, "tensor": [[-0.66, 0, -0.23], [0, -3.62, 0], [-0.32, 0, -1.99]]}, {"site": "O3", "mean": -2.19, "tensor": [[-2.43, 0, -1.49], [0, -1.6, 0], [-1.94, 0, -2.55]]}, {"site": "O4", "mean": -2.13, "tensor": [[-2.15, 0, -0.83], [0, -1.9, 0], [-0.96, 0, -2.34]]}, {"site": "O5", "mean": -2.35, "tensor": [[-0.44, 0, -0.16], [0, -4.72, 0], [0.07, 0, -1.9]]}, {"site": "O6", "mean": -1.96, "tensor": [[-3.07, 0, 1.24], [0, -0.95, 0], [1.4, 0, -1.86]]}], "infrared_active_frequencies_cm-1": [-52, 90, 167, 174, 218, 226, 234, 254, 273, 276, 304, 369, 400, 438, 457, 500, 536, 555, 617, 638, 745, 779, 929, 989], "permittivity_that_each_adds": null, "other_optical_frequencies_cm-1": [], "highest_polar_longitudinal_frequency_cm-1": 1071}, "structure": {"cell": {"a": 9.725, "b": 3.319, "c": 6.968, "beta": 95.01}, "sites": [["Ga", "2a", 0, 0, 0], ["V", "2a", 0.2427, 0, 0.6736], ["V", "2a", 0.7269, 0, 0.294], ["O", "2a", 0.091, 0, 0.765], ["O", "2a", 0.1722, 0, 0.3825], ["O", "2a", 0.3675, 0, 0.8583], ["O", "2a", 0.5891, 0, 0.0893], ["O", "2a", 0.7855, 0, 0.5844], ["O", "2a", 0.8737, 0, 0.1889]], "relaxed_in": "r²SCAN+U (U = 1 eV on V)", "starting_structure": "a calculated one from the Alexandria database"}, "ground_state": {"method": "r²SCAN+U", "program": "dft", "energy_above_hull_meV_per_atom": 79, "magnetic_order": "ferromagnetic", "kind_of_order_is_decided_in_this_method": false}, "notes_on_the_results": {"notes": ["The static permittivity is too unsure to count as a result. A vibration at Γ is imaginary, at 52i cm⁻¹, so in r²SCAN+U the crystal would distort, unless zero-point motion or heat holds it. The ions' response holds only at a minimum. Moving the atoms along the vibration at 52i cm⁻¹ would lower the space group to P1. From the electrons and the real vibrations alone, the static permittivity would be 12.0 along b, and from 8.42 to 22.8 in the plane of a and c, with a mean of 14.4.", "The lowest optical vibration's kinetic energy is 51% Ga and 43% O, and the highest one's 82% O and 18% V.", "By site, the lowest vibration's kinetic energy is 51% Ga and 32% O3.", "Where the gap without exact exchange is narrow or closed, as it is here, HSE06's electronic permittivity can be far off.", "For comparison, the crystal was relaxed again and calculated wholly in PBEsol, with a U of 2.4 eV on V. Its volume there is 0.5% larger. That gives a mean electronic permittivity of 5.49 and no firm static one, with the lowest vibration at 45i cm⁻¹. That relaxation, and any run in PBEsol with phonons or Berry phases, count in this record's times, but not in its values.", "The remaining notes are on the crystal's structure and ground state.", "The magnetic order is undecided, since the lowest states are too close to rank with confidence.", "The gap depends on the order: in r²SCAN+U and on the same k-points, another state, with opposed spins and no net moment, has a gap that is 0.08 eV wider."]}, "run_times": {"this_property": ["r²SCAN+U finite-difference Γ-point phonons with their ground state (9 atoms, 384 k-points, spin-polarised): 12 min on 16 vCPUs (AMD EPYC).", "r²SCAN+U single point with Berry-phase polarisation, 37 runs (9 atoms, 726 k-points, spin-polarised): 55 s to 2.2 min each on 16 vCPUs (AMD EPYC), summing to 53 min.", "HSE06 single point (9 atoms, 80 k-points, spin-polarised): 2.7 min on 16 vCPUs (AMD EPYC).", "HSE06 DFPT permittivity and Born charges with their ground state (9 atoms, 80 k-points, spin-polarised): 22 min on 32 vCPUs (AMD EPYC).", "PBEsol+U single point, 5 runs (9 atoms, spin-polarised): from 9 s (48 k-points, light settings) to 44 s (384 k-points) on 4 vCPUs (AMD EPYC), summing to 96 s.", "PBEsol+U search for the lowest filling of the orbitals, 2 runs (9 atoms, 30 k-points, spin-polarised, light settings): 8 to 9 s each on 4 vCPUs (AMD EPYC).", "PBEsol+U relaxation (9 atoms, 162 k-points, spin-polarised, 10 steps): 20 s on 16 vCPUs (AMD EPYC).", "PBEsol+U single point with band energies (9 atoms, 384 k-points, bands at 282 k-points, spin-polarised): 29 s on 16 vCPUs (AMD EPYC).", "PBEsol+U single point with band energies (9 atoms, 384 k-points, bands at 24 k-points, spin-polarised): 50 s on 4 vCPUs (AMD EPYC).", "PBEsol+U DFPT Γ-point phonons, permittivity and Born charges with their ground state (9 atoms, 384 k-points, 384-point k-mesh for the field's response in a reduced basis, 1,440-point k-mesh for the sum of the electric susceptibility, spin-polarised): 14 min on 16 vCPUs (AMD EPYC).", "Together these used 34 vCPU-hours."]}}